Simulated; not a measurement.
{"formula": "La2MgRh4Ga3", "space_group": "P-4m2", "property": "Bader charges", "method": {"name": "r²SCAN, with Bader's analysis of the density", "program": "our DFT code", "known_error": "In our tests on over 100 crystals, our DFT code's and VASP's mean charges of an element differed by 0.01 e in the median, and by about 0.3 e at most, in perchlorates, where our DFT code's match a calculation with all the electrons."}, "notes": ["Sites are numbered by element in the order of the structure's list, and are given only where an element's atoms differ by 0.05 e or more.", "A Bader charge is not an oxidation state: in a salt it's usually smaller, and in an alloy it also counts how the atoms share the space.", "Our own script averages the atoms' charges, and gives any maximum of the density on a bond between two like atoms of a non-metal or metalloid to those atoms.", "Electrons between the atoms, as in an electride, count as an atom's unless the density has a maximum there."], "values": {"mean_charges_e": {"La": 1.59, "Mg": 1.5, "Rh": -1.24, "Ga": 0.1}, "charges_of_unlike_sites_e": {"Rh1": -0.84, "Rh2": -0.84, "Rh3": -1.64, "Ga1": -0.05, "Ga2": 0.17}, "mean_basin_volumes_Å3": {"La": 21.6, "Mg": 6.3, "Rh": 23.6, "Ga": 15.8}}, "structure": {"cell": {"a": 4.295, "c": 10.358}, "sites": [["La", "2g", 0, 0.5, 0.2644], ["Mg", "1a", 0, 0, 0], ["Rh", "1c", 0.5, 0.5, 0.5], ["Rh", "1d", 0, 0, 0.5], ["Rh", "2g", 0, 0.5, 0.8614], ["Ga", "1b", 0.5, 0.5, 0], ["Ga", "2g", 0, 0.5, 0.6193]], "relaxed_in": "r²SCAN", "starting_structure": "a calculated one from the Alexandria database"}, "ground_state": {"method": "r²SCAN", "program": "our DFT code", "energy_above_hull_meV_per_atom": 0, "magnetic_order": "none"}, "run_times": {"this_property": ["Our DFT code, r²SCAN single point with Bader charges (10 atoms, 486 k-points): 50 s on 4 vCPUs (AMD EPYC)."]}}